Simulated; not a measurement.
{"formula": "WPt3", "space_group": "Pmmn", "property": "relaxed structure and formation energy", "method": {"name": "r²SCAN", "program": "our DFT code", "known_error": "On alloys and other crystals with few anions or none in our tests, it missed measured formation enthalpies by 0.05 eV per atom and volumes by 1.5% on average. Its competing phases and elements may have used any of our builds. Put on one zero, their energies agreed within 0.13 meV per atom in nine of ten, but about one magnetic run in fifty ended in another state."}, "notes": ["A learned potential took the relaxation's first steps, and DFT finished it. No distortion of lower symmetry was looked for, except any that an order of spins or orbitals brings, so the crystal may be unstable against one.", "The values with spin–orbit coupling rest on a further run, with no atom moved. All the others leave it out. In our tests on six compounds, our DFT code and VASP differed by 0.01 eV per atom on average in the coupling's effect on the formation energy.", "The hull is built from a list of measured and predicted phases of these elements, in the same method. Most of those were relaxed by a learned potential and then loosely by DFT, which in a few left the potential's cell as it was.", "In our tests the cohesive energies of 22 transition metals missed by 0.4 eV per atom on average, and a compound carries its elements' errors in proportion.", "The states at the Fermi level are averaged over about 0.1 eV.", "A label such as Pt1 counts that element's sites, in the structure's order.", "The formation energy is relative to bcc W and fcc Pt."], "caution": "Some of these results are doubtful; see the notes after them.", "structure": {"origin_choice": 2, "cell": {"a": 4.574, "b": 5.488, "c": 4.85}, "sites": [["W", "2a", 0.25, 0.25, 0.1619], ["Pt", "2b", 0.25, 0.75, 0.1451], ["Pt", "4e", 0.25, 0.5007, 0.6617]], "relaxed_in": "r²SCAN", "before_relaxation": {"source": "a calculated one from the Alexandria database", "space_group": "Pmmn", "origin_choice": 2, "cell": {"a": 4.591, "b": 5.527, "c": 4.875}, "sites": [["W", "2a", 0.25, 0.25, 0.1624], ["Pt", "2b", 0.25, 0.75, 0.1463], ["Pt", "4e", 0.25, 0.5009, 0.6619]]}}, "values": {"formation_energy_eV_per_atom": -0.288, "energy_above_hull_meV_per_atom": 15, "cohesive_energy_eV_per_atom": 6.54, "band_gap_eV": 0.0, "states_at_fermi_level_per_eV_per_atom": 0.6, "unenhanced_sommerfeld_coefficient_mJ_per_K2_per_mol_of_atoms": 1.41, "density_g_per_cm3": 20.98, "volume_Å3_per_atom": 15.22, "magnetic_order": "none", "formation_energy_with_spin_orbit_eV_per_atom": -0.262, "band_gap_with_spin_orbit_eV": 0.0, "states_at_fermi_level_with_spin_orbit_per_eV_per_atom": 0.65, "dimensions_of_bonding": 3, "is_polar": false, "nearest_neighbours_Å": {"Pt–Pt": 2.71, "W–Pt": 2.73}, "neighbours": {"W": "12 Pt at 2.73 to 2.80 Å [anticuboctahedron]", "Pt1": "8 Pt (2 at 2.71, 4 at 2.83 and 2 at 2.85 Å) and 4 W (2 at 2.73 and 2 at 2.74 Å) [anticuboctahedron]", "Pt2": "8 Pt at 2.71 to 2.85 Å and 4 W (2 at 2.79 and 2 at 2.80 Å) [anticuboctahedron]"}, "shortest_distances_of_other_pairs_Å": {"W–W": 3.9}, "lowest_mixture_of_other_formulas": [{"formula": "WPt4", "space_group": "I4/m", "share_of_atoms": 0.625, "formation_energy_eV_per_atom": -0.276, "structure_is_by_analogy": true}, {"formula": "WPt2", "space_group": "Immm", "share_of_atoms": 0.375, "formation_energy_eV_per_atom": -0.348, "structure_is_from": "the Materials Project"}], "energy_above_that_mixture_meV_per_atom": 15}, "notes_on_the_results": {"notes": ["Learned potentials relaxed some other structures of this formula and put them higher, and DFT didn't calculate them, so one may still be lower. The nearest is in space group I4/mmm, and is estimated to lie about 45 meV per atom higher.", "The relaxed crystal is itself among the listed phases, one from Alexandria.", "No lower state came from starting with parallel or opposed spins."]}, "run_times": {"relaxation_and_ground_state": ["The learned potential PET-MAD, first guess at the structure, which DFT may not use (8 atoms): 10 s on 4 vCPUs (Intel Xeon).", "Our DFT code, r²SCAN single point, 7 runs (8 atoms): from 9 s (256 k-points, spin-polarised, light settings) to 21 s (756 k-points) on 4 vCPUs (AMD EPYC), summing to 1.8 min.", "Our DFT code, r²SCAN single point, 4 runs (16 atoms, 128 k-points, spin-polarised, light settings): 12 to 18 s each on 16 vCPUs (AMD EPYC), summing to 59 s.", "Our DFT code, r²SCAN relaxation (8 atoms, 300 k-points, 6 steps): 9 s on 16 vCPUs (AMD EPYC).", "Our DFT code, r²SCAN single point with band energies (8 atoms, 360 k-points, bands at 308 k-points): 12 s on 16 vCPUs (AMD EPYC).", "Our DFT code, r²SCAN single point with density of states (8 atoms, 192 k-points, 1,536-point k-mesh for the density of states): 11 s on 16 vCPUs (AMD EPYC).", "Our DFT code, r²SCAN+SOC single point with density of states (8 atoms, 192 k-points, 1,536-point k-mesh for the density of states): 30 s on 16 vCPUs (AMD EPYC).", "Together these used 40 vCPU-minutes."]}}